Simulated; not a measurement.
{"formula": "GdFe6Sn6", "space_group": "Cmcm", "property": "relaxed structure and formation energy", "method": {"name": "r²SCAN", "program": "dft", "known_error": "On magnetic metals in our tests, it missed measured formation enthalpies by 0.08 eV per atom and volumes by 2% on average. Its competing phases and elements may have used any of our builds. Put on one zero, their energies agreed within 0.13 meV per atom in nine of ten, but about one magnetic run in fifty ended in another state."}, "notes": ["A learned potential took the relaxation's first steps, and DFT finished it. No distortion of lower symmetry was looked for, except any that an order of spins or orbitals brings, so the crystal may be unstable against one.", "The values with spin–orbit coupling rest on a further run, with no atom moved and the spins started along c. All the others leave it out.", "The hull is built from a list of measured and predicted phases of these elements, in the same method. Most of those were relaxed by a learned potential and then loosely by DFT, which in a few left the potential's cell as it was.", "In our tests the cohesive energies of 22 transition metals missed by 0.4 eV per atom on average, and a compound carries its elements' errors in proportion.", "The states at the Fermi level are averaged over about 0.1 eV.", "A label such as Fe1 counts that element's sites, in the structure's order.", "Our list of phases has no other structure of this formula, so none was compared.", "r²SCAN puts the magnetic metals Cr, Fe and Co too low in energy beside many of their compounds, so one that has been made can seem unstable, most of all where that element is among its competing phases. In our tests, the formation energies of CoSb, Co₂P, Zr₂Co, HfCo₂, FeGe, FeSi and Cr₃Si lay about 0.1 to 0.2 eV per atom above measured ones, but those of Pt's alloys with Cr or Fe (CrPt₃, FePt, FePt₃ and Fe₃Pt) lay about as far below. r²SCAN puts grey tin, the reference for Sn, about 0.1 eV per atom too far below white tin, the metal (against the real difference in Mehl et al., arXiv:2010.07168). So a metal's formation energy can be about 0.1 eV too high for each Sn atom, as our fit to measured intermetallics also finds, with a wide scatter. That changes its energy above the hull only where elemental Sn is a competing phase.", "r²SCAN can give a metal moments that are too large, or that the real one lacks, and can choose the wrong order."], "structure": {"cell": {"a": 9.036, "b": 18.778, "c": 5.429}, "sites": [["Gd", "4c", 0, 0.1276, 0.25], ["Fe", "8d", 0.25, 0.25, 0], ["Fe", "8e", 0.2472, 0, 0], ["Fe", "8g", 0.2476, 0.8749, 0.25], ["Sn", "4c", 0, 0.2951, 0.25], ["Sn", "4c", 0, 0.4596, 0.25], ["Sn", "4c", 0, 0.7891, 0.25], ["Sn", "4c", 0, 0.9582, 0.25], ["Sn", "8g", 0.1618, 0.6247, 0.25]], "relaxed_in": "r²SCAN", "before_relaxation": {"source": "a calculated one from the Open Quantum Materials Database", "space_group": "Cmcm", "cell": {"a": 8.943, "b": 18.695, "c": 5.413}, "sites": [["Gd", "4c", 0, 0.1272, 0.25], ["Fe", "8d", 0.25, 0.25, 0], ["Fe", "8e", 0.2468, 0, 0], ["Fe", "8g", 0.2475, 0.8749, 0.25], ["Sn", "4c", 0, 0.2949, 0.25], ["Sn", "4c", 0, 0.4591, 0.25], ["Sn", "4c", 0, 0.789, 0.25], ["Sn", "4c", 0, 0.9578, 0.25], ["Sn", "8g", 0.1626, 0.6244, 0.25]]}}, "values": {"formation_energy_eV_per_atom": -0.074, "energy_above_hull_meV_per_atom": 69, "cohesive_energy_eV_per_atom": 4.04, "band_gap_eV": 0.0, "states_at_fermi_level_per_eV_per_atom": 0.4, "unenhanced_sommerfeld_coefficient_mJ_per_K2_per_mol_of_atoms": 0.94, "density_g_per_cm3": 8.69, "volume_Å3_per_atom": 17.72, "magnetic_order": "ferrimagnetic", "kind_of_order_is_decided_in_this_method": true, "net_moment_μB_per_formula_unit": 7.58, "formation_energy_with_spin_orbit_eV_per_atom": -0.073, "band_gap_with_spin_orbit_eV": 0.0, "states_at_fermi_level_with_spin_orbit_per_eV_per_atom": 0.41, "dimensions_of_bonding": 3, "is_polar": false, "nearest_neighbours_Å": {"Fe–Fe": 2.71, "Fe–Sn": 2.73, "Gd–Sn": 3.06}, "neighbours": {"Gd": "8 Sn at 3.06 to 3.18 Å and 12 Fe (4 at 3.50, 4 at 3.52 and 4 at 3.55 Å)", "Fe1, Fe2 and Fe3": "4 Fe at 2.71 Å, 6 Sn at 2.73 to 2.84 Å and 2 Gd at 3.50 to 3.55 Å [distorted icosahedron]", "Sn1": "6 Fe (2 at 2.73 and 4 at 2.77 Å), 7 Sn (1 at 3.09, 2 at 3.14 and 4 at 3.43 Å) and 1 Gd at 3.14 Å", "Sn2": "6 Fe (4 at 2.76 and 2 at 2.78 Å) and 9 Sn at 3.09 to 3.47 Å", "Sn3": "6 Fe (4 at 2.74 and 2 at 2.76 Å), 2 Gd at 3.13 Å and 5 Sn (2 at 3.14, 1 at 3.17 and 2 at 3.42 Å)", "Sn4": "6 Fe at 2.73 Å, 3 Sn (2 at 3.14 and 1 at 3.17 Å) and 3 Gd (2 at 3.16 and 1 at 3.18 Å)", "Sn5": "6 Fe (4 at 2.83 and 2 at 2.84 Å), 7 Sn (1 at 2.92 and 6 at 3.42 to 3.47 Å) and 1 Gd at 3.06 Å"}, "lowest_mixture_of_other_formulas": [{"formula": "Fe", "share_of_atoms": 0.462}, {"formula": "Gd2Sn5", "space_group": "Pmmn", "share_of_atoms": 0.269, "formation_energy_eV_per_atom": -0.533, "structure_is_by_analogy": true}, {"formula": "Sn", "share_of_atoms": 0.269}], "energy_above_that_mixture_meV_per_atom": 69}, "notes_on_the_results": {"notes": ["The formation energy is relative to ferromagnetic hcp Gd, ferromagnetic bcc Fe and grey Sn."]}, "run_times": {"relaxation_and_ground_state": ["The learned potential PET-OMat, first guess at the structure, which DFT may not use (26 atoms): 12 s on 4 vCPUs (Intel Xeon).", "r²SCAN single point (26 atoms, 24 k-points, spin-polarised): 36 s on 4 vCPUs (AMD EPYC).", "r²SCAN single point, 79 runs (spin-polarised): from 16 s (26 atoms, 120 k-points, light settings) to 3.2 min (52 atoms, 96 k-points) on 16 vCPUs, summing to 74 min.", "r²SCAN relaxation, 5 runs (spin-polarised): from 43 s (26 atoms, 80 k-points, 5 steps) to 2.9 min (52 atoms, 40 k-points, 5 steps) on 16 vCPUs (AMD EPYC), summing to 6.8 min.", "r²SCAN single point with band energies (26 atoms, 192 k-points, bands at 108 k-points, spin-polarised): 83 s on 16 vCPUs (AMD EPYC).", "r²SCAN single point with density of states (26 atoms, 48 k-points, 384-point k-mesh for the density of states, spin-polarised): 45 s on 16 vCPUs (AMD EPYC).", "r²SCAN+SOC single point with density of states (26 atoms, 48 k-points, 384-point k-mesh for the density of states): 3.2 min on 16 vCPUs (Intel Xeon).", "Together these used 23 vCPU-hours."]}}